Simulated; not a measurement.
{"formula": "C5H4Cl2Cu3N3", "space_group": "P2_1/m", "property": "Seebeck coefficient against doping and temperature", "of": {"carriers": "electrons"}, "method": {"name": "Boltzmann equation at a constant relaxation time, on r²SCAN's bands with spin–orbit coupling and without rVV10", "program": "The DFT code and BoltzTraP2 26.3.1", "known_error": "In our tests on 18 doped crystals with gaps under 1 eV in r²SCAN, it missed 76 measured coefficients by 24 μV/K in the median, and nine in ten by under 100. Our checks add no k-points between the lines that a note describes, so a value can occasionally be off by several times what they show, above all where many bands cross near an edge, as in a supercell."}, "notes": ["Each mass is that of one parabolic band with as many electrons and the same conductivity or Seebeck coefficient. Those are of the electrons alone, and count the undoped crystal's own among them.", "While one sign of carrier conducts, the coefficient depends on how the relaxation time changes with energy, and not on its length. The second set of values has scattering in proportion to the density of states, which in doped crystals missed measurements by more, nearly always falling short, and sometimes had the wrong sign.", "The highest power factor is sought among the dopings of 10¹⁷ to 10²¹ per cm³ that give the coefficient the carriers' own sign, and leave the Fermi level within 0.5 eV of the gap.", "Doping only moves the Fermi level in the static crystal's bands, which is crude at 10²¹ per cm³. Phonon drag and polarons are left out, and whether the crystal can be so doped or so heated isn't calculated.", "The remaining notes are on the crystal's structure and ground state.", "r²SCAN binds monovalent Cu in halides too weakly against divalent Cu and the metal, by 0.3 to 0.5 eV for each Cu atom in our tests against measurement. So it makes the real CuCl, CuBr and CuI unstable, and halides with less Cu too stable.", "r²SCAN+rVV10 puts Cu's and Ag's filled d levels too high, so such a compound's gap is typically 0.6 to 1.1 eV too narrow, and can close."], "caution": "Some of these results are doubtful; see the notes after them.", "structure": {"cell": {"a": 3.521, "b": 16.795, "c": 6.963, "beta": 90.99}, "sites": [["Cu", "2e", 0.108, 0.25, 0.372], ["Cu", "4f", 0.4373, 0.1767, 0.758], ["C", "2e", 0.3449, 0.25, 0.9609], ["C", "4f", 0.3812, 0.0024, 0.8171], ["C", "4f", 0.4187, 0.5693, 0.9138], ["N", "2e", 0.2825, 0.25, 0.1271], ["N", "4f", 0.4615, 0.072, 0.9027], ["H", "4f", 0.2836, 0.0042, 0.6686], ["H", "4f", 0.355, 0.6254, 0.8435], ["Cl", "4f", 0.0923, 0.6422, 0.4621]], "relaxed_in": "r²SCAN+rVV10", "starting_structure": "a measured one from the Crystallography Open Database"}, "values": {"net_doping_per_cm3": [1e+18, 1e+19, 1e+20, 1e+21], "seebeck_coefficient_microvolt_per_K": {"300 K": [-638, -440, -246, -73], "600 K": [-693, -509, -311, -119], "900 K": [-458, -487, -342, -145]}, "seebeck_coefficient_with_scattering_by_density_of_states_microvolt_per_K": {"300 K": [-590, -393, -203, -53], "600 K": [-677, -484, -289, -115], "900 K": [-549, -507, -336, -152]}, "seebeck_coefficient_by_axis_microvolt_per_K": {"best conducting": {"300 K": [-644, -446, -251, -82], "600 K": [-710, -520, -323, -135], "900 K": [-538, -522, -357, -162]}, "second": {"300 K": [-645, -447, -251, -60], "600 K": [-674, -496, -297, -84], "900 K": [-343, -427, -310, -99]}, "third": {"300 K": [null, null, null, null], "600 K": [null, null, null, null], "900 K": [null, null, null, null]}}, "conductivity_over_relaxation_time_1e18_per_ohm_m_s": {"300 K": [0.0085, 0.085, 0.83, 6.6], "600 K": [0.0071, 0.068, 0.67, 5.7], "900 K": [0.041, 0.075, 0.57, 5.0]}, "conductivity_over_relaxation_time_by_axis_1e18_per_ohm_m_s": {"best conducting": {"300 K": [0.016, 0.16, 1.5, 13], "600 K": [0.014, 0.13, 1.3, 12], "900 K": [0.08, 0.15, 1.2, 11]}, "second": {"300 K": [0.0077, 0.077, 0.76, 6.0], "600 K": [0.0064, 0.061, 0.6, 4.6], "900 K": [0.037, 0.063, 0.46, 3.5]}, "third": {"300 K": [null, null, null, null], "600 K": [null, null, null, null], "900 K": [null, null, null, null]}}, "undoped_seebeck_coefficient_microvolt_per_K": {"600 K": -606, "900 K": -445}, "undoped_seebeck_coefficient_with_scattering_by_density_of_states_microvolt_per_K": {"600 K": -778, "900 K": -552}, "undoped_seebeck_coefficient_by_axis_microvolt_per_K": {"best conducting": {"600 K": -700, "900 K": -534}, "second": {"600 K": -528, "900 K": -323}, "third": {"600 K": null, "900 K": null}}, "undoped_conductivity_over_relaxation_time_1e18_per_ohm_m_s": {"600 K": 0.0016, "900 K": 0.038}, "undoped_conductivity_over_relaxation_time_by_axis_1e18_per_ohm_m_s": {"best conducting": {"600 K": 0.0029, "900 K": 0.074}, "second": {"600 K": 0.0016, "900 K": 0.035}, "third": {"600 K": null, "900 K": null}}, "undoped_carriers_of_each_sign_per_cm3": {"600 K": 2.1e+17, "900 K": 5.9e+18}, "fermi_level_above_the_conduction_band_bottom_eV": {"300 K": [-0.13, -0.07, -0.01, 0.1], "600 K": [-0.31, -0.2, -0.07, 0.08], "900 K": [-0.37, -0.32, -0.16, 0.05]}, "conductivity_mass_in_electron_masses": {"300 K": [3.3, 3.3, 3.4, 4.2], "600 K": [4.1, 4.1, 4.2, 5.0], "900 K": [4.9, 4.9, 5.0, 5.6]}, "seebeck_mass_in_electron_masses": {"300 K": [3.1, 3.1, 3.0, 2.5], "600 K": [2.6, 2.6, 2.6, 2.2], "900 K": [2.2, 2.2, 2.2, 1.9]}, "highest_power_factor_over_relaxation_time_1e10_W_per_m_K2_s": {"300 K": 5.9, "600 K": 9.6, "900 K": 11}, "doping_at_that_power_factor_per_cm3": {"300 K": 3e+20, "600 K": 5e+20, "900 K": 6e+20}, "seebeck_coefficient_at_that_power_factor_microvolt_per_K": {"300 K": -166, "600 K": -181, "900 K": -188}, "gap_of_these_bands_eV": 0.9}, "ground_state": {"method": "r²SCAN+rVV10", "program": "dft", "energy_above_hull_meV_per_atom": 220, "magnetic_order": "none"}, "notes_on_the_results": {"notes": ["The undoped crystal's own electrons and holes change the coefficient by 10 μV/K or more up to 10¹⁸ per cm³ at 600 K and up to 10¹⁹ at 900 K, and the second set's often at heavier doping and lower temperature too. Those values hang on the gap, and on giving electrons and holes the same relaxation time. r²SCAN usually makes a gap too narrow. HSE06 gives these bands a gap of 2.11 eV.", "The bands have a gap of 0.90 eV, against a gap of 0.91 eV without spin–orbit coupling.", "The sums count the calculated bands' states within 1.2 eV of the band edges, with BoltzTraP2's limit on the Fermi function's argument (fd._FD_XMAX) set to 60. For the second set, our script finds the mean squared velocity at each energy in bins of 0.005 meV, on up to eight randomly shifted k-meshes.", "BoltzTraP2 interpolated the bands from 324 k-points that symmetry leaves distinct, and misses further points near the edges by about 1 meV. The crystal's lattice planes lie up to 16.8 Å apart, so each k-point near a band edge was put on a line of 16 across the zone, at right angles to those planes. As a check, the sums were repeated with lines of half as many, and with a Fourier series that is smoother from one line to the next, each time with other random shifts. That changes the given tables of Seebeck coefficients and conductivities by 5% or less, with a coefficient's size taken as at least 86 μV/K and at most 500. Any that it changes by over 5%, or doesn't give, is null, as is an axis's coefficient wherever its conductivity is. So is any mass or power factor that rests on one, or itself changes by over 10%, or whose best doping isn't settled.", "The undoped values hang on the gap, and the coefficient above all on the assumption that electrons and holes have the same relaxation time. At 300 K so few carriers cross the gap that they aren't given.", "The values without an axis are for grains of all orientations side by side. In so low a symmetry the axes are the conductivity's principal ones, which are found anew at each doping and temperature. It can conduct under 5% as well along the third as it does at best, so the coefficient there is of little use, and a few carriers of the other sign can set it.", "The remaining notes are on the crystal's structure and ground state.", "Its volume ends 5% smaller than in the measured structure from which it began."]}, "run_times": {"this_property": ["r²SCAN single point (34 atoms, 24 k-points): 20 s on 4 vCPUs (AMD EPYC).", "r²SCAN single point (34 atoms, 108 k-points): 17 s on 16 vCPUs (AMD EPYC).", "r²SCAN single point with band energies, 3 runs (34 atoms, 72 k-points): from 12 s (bands at 11 k-points) to 34 s (bands at 143 k-points) on 16 vCPUs (AMD EPYC), summing to 66 s.", "r²SCAN+SOC single point with band energies, 2 runs (34 atoms, 48 k-points): 34 s (bands at 54 k-points) and 94 s (bands at 42 k-points) on 16 vCPUs.", "r²SCAN+SOC single point with band energies, 2 runs (34 atoms, 48 k-points, bands at 133 k-points): 2.6 to 3.0 min each on 16 vCPUs (Intel Xeon).", "BoltzTraP2, band interpolation and Boltzmann transport, 3 runs (34 atoms, 20 bands): from 12 s (180 irreducible k-points) to 35 s (324 irreducible k-points) on 4 vCPUs (AMD EPYC), summing to 77 s.", "Together these used 2.5 vCPU-hours."]}}